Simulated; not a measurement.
{"series": "Wet etching of GaCl₂(H₂O)–SbH₂, with 3 further water molecules", "what_changes": "the etchant", "about": "These values are gathered from the members' own records, and the series may have further members that aren't given here. A pair of members is compared in the methods that have both. The methods disagree on it if two put it in opposite orders, each by more than any stated margin, and it's otherwise too close to tell if one is within that margin. Signs are counted likewise. A percentage is null where the mean size is within the margin. Agreement between methods doesn't show that they're right.", "quantities": [{"quantity": "the free-energy barrier at 25 °C, in kJ/mol, as the largest rise from the separate reactants, their complex or an intermediate", "methods_and_checks": ["Each cluster is a free molecule, whose name gives the bond that breaks after a dash, or as atoms 1 and 2 of its SMILES, and one step's rate isn't a film's etch rate. The functionals' values are def2-TZVPD single points by PySCF 2.15.1, in SMD water unless another continuum is named, on B3LYP-D4's structures, which a learned potential proposed, and with B3LYP-D4's vibrations. Any CCSD(T) is Psi4 1.11's DLPNO, with MP2's correction to the basis limit and ωB97M-V's solvation. The separate reactants are the cluster alone, and the etchant with its waters, each at 1 mol/L but for water, which is pure. Every method's barrier is along the path whose top is the lowest found by ωB97M-V, though it may start from a minimum beside that path, and every method's highest free energy is on that same path, which needn't be the lowest by the other methods. These calculations missed their check against measurements. ωB97M-V's barriers are 13 kJ/mol (17%) off on average for molecules in water, and order 49 of 53 clearly different pairs rightly, but its differences are about as far off as the measured ones are large. Against films' etch rates it's 27 kJ/mol (30%) off for Si, Ge and their compounds, and 44 (54%) too low for metals' oxides. It orders only 24 of 35 clear pairs of films rightly, and wrongly makes nitride faster than silica in dilute HF, and Ge slower than Si in H₂O₂.", "A metal starts with at most four neighbours here, fewer than it has in many solids, and so may react far more easily than its film. Its levels include its uptake of water, which is taken to be fast, so they aren't like for like with a nonmetal's. It can take up only the case's own few waters, which it shares with any second metal, so it may still have too few.", {"for": ["OH⁻", "H₃O⁺ (hydrolysis)"], "about": "Water's own path also runs in such a bath, so a barrier above water's doesn't mean that this etchant slows the step."}, {"for": ["HCl", "HBr"], "about": "The etchant's parts start together, and the cost of bringing them together from a dilute bath is left out."}, {"for": ["H₂O₂, as an oxidant"], "about": "In our oxidations by peroxides, ωB97M-V is on average 14 kJ/mol (about 12% of the barrier) above CCSD(T) at 100 highest saddles whose O–O is over 1.7 Å, by up to 49, but on average level with it at 292 shorter ones. So a barrier with a long O–O is probably too high, and its choice between two mechanisms with unlike O–O lengths is unreliable."}, {"for": ["H₂O₂, as an oxidant", "Br₂, as an oxidant"], "about": "The products' complex is the lowest oxidised form that was found, which may lie further steps beyond the last saddle."}], "members": [{"member": "water", "note": "Hydrolysis.", "ωB97M-V": 96.2, "PBE0-D3(BJ)": 88.9, "r²SCAN-D4": 86.2, "LC-ωPBE-D3(BJ)": 78.0, "ωB97M-V in C-PCM": 108.6}, {"member": "OH⁻", "note": "Hydrolysis.", "ωB97M-V": 99.0, "PBE0-D3(BJ)": 98.8, "r²SCAN-D4": 94.2, "LC-ωPBE-D3(BJ)": 103.8, "ωB97M-V in C-PCM": 88.2}, {"member": "H₃O⁺ (hydrolysis)", "note": "Hydrolysis. Its record lists a doubt.", "ωB97M-V": 90.8, "PBE0-D3(BJ)": 78.0, "r²SCAN-D4": 78.1, "LC-ωPBE-D3(BJ)": 73.8, "ωB97M-V in C-PCM": 102.7}, {"member": "HF", "note": "Binding first.", "ωB97M-V": 78.3, "PBE0-D3(BJ)": 71.9, "r²SCAN-D4": 72.7, "LC-ωPBE-D3(BJ)": 62.8, "ωB97M-V in C-PCM": 90.9}, {"member": "H₃PO₄", "note": "Binding first.", "ωB97M-V": 84.4, "PBE0-D3(BJ)": 82.9, "r²SCAN-D4": 78.9, "LC-ωPBE-D3(BJ)": 71.6, "ωB97M-V in C-PCM": 103.9}, {"member": "HCl", "note": "Binding first. Its zero leaves out the coming together of Cl⁻ and H₃O⁺ from a dilute bath, whose free energy is +22 kJ/mol by ωB97M-V at 1 mol/L, from three waters round each. Its record lists a doubt.", "ωB97M-V": 70.4, "PBE0-D3(BJ)": 67.0, "r²SCAN-D4": 67.9, "LC-ωPBE-D3(BJ)": 54.8, "ωB97M-V in C-PCM": 82.3}, {"member": "HBr", "note": "Binding first. Its zero leaves out the coming together of Br⁻ and H₃O⁺ from a dilute bath, whose free energy is +25 kJ/mol by ωB97M-V at 1 mol/L, from three waters round each. Its record lists a doubt.", "ωB97M-V": 72.8, "PBE0-D3(BJ)": 70.5, "r²SCAN-D4": 67.9, "LC-ωPBE-D3(BJ)": 60.6, "ωB97M-V in C-PCM": 78.0}, {"member": "H₂O₂, as an oxidant", "note": "Oxidation in several steps. Its record lists a doubt.", "ωB97M-V": 111.2, "PBE0-D3(BJ)": 81.6, "LC-ωPBE-D3(BJ)": 125.0, "ωB97M-V in C-PCM": 107.5}, {"member": "Br₂, as an oxidant", "note": "Oxidation in several steps. Its record lists a doubt.", "ωB97M-V": 7.8, "PBE0-D3(BJ)": 13.9, "LC-ωPBE-D3(BJ)": 15.8, "ωB97M-V in C-PCM": 4.8}]}, {"quantity": "the path's highest free energy above the separate reactants at 25 °C, in kJ/mol", "methods_and_checks": ["Each cluster is a free molecule, whose name gives the bond that breaks after a dash, or as atoms 1 and 2 of its SMILES, and one step's rate isn't a film's etch rate. The functionals' values are def2-TZVPD single points by PySCF 2.15.1, in SMD water unless another continuum is named, on B3LYP-D4's structures, which a learned potential proposed, and with B3LYP-D4's vibrations. Any CCSD(T) is Psi4 1.11's DLPNO, with MP2's correction to the basis limit and ωB97M-V's solvation. The separate reactants are the cluster alone, and the etchant with its waters, each at 1 mol/L but for water, which is pure. Every method's barrier is along the path whose top is the lowest found by ωB97M-V, though it may start from a minimum beside that path, and every method's highest free energy is on that same path, which needn't be the lowest by the other methods. These calculations missed their check against measurements. ωB97M-V's barriers are 13 kJ/mol (17%) off on average for molecules in water, and order 49 of 53 clearly different pairs rightly, but its differences are about as far off as the measured ones are large. Against films' etch rates it's 27 kJ/mol (30%) off for Si, Ge and their compounds, and 44 (54%) too low for metals' oxides. It orders only 24 of 35 clear pairs of films rightly, and wrongly makes nitride faster than silica in dilute HF, and Ge slower than Si in H₂O₂.", "A metal starts with at most four neighbours here, fewer than it has in many solids, and so may react far more easily than its film. Its levels include its uptake of water, which is taken to be fast, so they aren't like for like with a nonmetal's. It can take up only the case's own few waters, which it shares with any second metal, so it may still have too few.", {"for": ["OH⁻", "H₃O⁺ (hydrolysis)"], "about": "Water's own path also runs in such a bath, so a barrier above water's doesn't mean that this etchant slows the step."}, {"for": ["HCl", "HBr"], "about": "The etchant's parts start together, and the cost of bringing them together from a dilute bath is left out."}, {"for": ["H₂O₂, as an oxidant"], "about": "In our oxidations by peroxides, ωB97M-V is on average 14 kJ/mol (about 12% of the barrier) above CCSD(T) at 100 highest saddles whose O–O is over 1.7 Å, by up to 49, but on average level with it at 292 shorter ones. So a barrier with a long O–O is probably too high, and its choice between two mechanisms with unlike O–O lengths is unreliable."}, {"for": ["H₂O₂, as an oxidant", "Br₂, as an oxidant"], "about": "The products' complex is the lowest oxidised form that was found, which may lie further steps beyond the last saddle."}], "members": [{"member": "water", "ωB97M-V": 93.3, "PBE0-D3(BJ)": 78.9, "r²SCAN-D4": 76.1, "LC-ωPBE-D3(BJ)": 72.3, "ωB97M-V in C-PCM": 101.3}, {"member": "OH⁻", "ωB97M-V": 36.9, "PBE0-D3(BJ)": 36.9, "r²SCAN-D4": 31.9, "LC-ωPBE-D3(BJ)": 42.1, "ωB97M-V in C-PCM": 9.7}, {"member": "H₃O⁺ (hydrolysis)", "ωB97M-V": 90.8, "PBE0-D3(BJ)": 78.0, "r²SCAN-D4": 78.1, "LC-ωPBE-D3(BJ)": 73.8, "ωB97M-V in C-PCM": 102.7}, {"member": "HF", "ωB97M-V": 78.3, "PBE0-D3(BJ)": 69.7, "r²SCAN-D4": 66.3, "LC-ωPBE-D3(BJ)": 62.8, "ωB97M-V in C-PCM": 90.9}, {"member": "H₃PO₄", "ωB97M-V": 71.0, "PBE0-D3(BJ)": 57.1, "r²SCAN-D4": 55.1, "LC-ωPBE-D3(BJ)": 51.1, "ωB97M-V in C-PCM": 84.6}, {"member": "HCl", "ωB97M-V": 58.3, "PBE0-D3(BJ)": 48.7, "r²SCAN-D4": 54.5, "LC-ωPBE-D3(BJ)": 40.1, "ωB97M-V in C-PCM": 66.3}, {"member": "HBr", "ωB97M-V": 66.7, "PBE0-D3(BJ)": 55.1, "r²SCAN-D4": 61.3, "LC-ωPBE-D3(BJ)": 47.7, "ωB97M-V in C-PCM": 76.0}, {"member": "H₂O₂, as an oxidant", "ωB97M-V": 111.2, "PBE0-D3(BJ)": 81.6, "LC-ωPBE-D3(BJ)": 125.0, "ωB97M-V in C-PCM": 107.5}, {"member": "Br₂, as an oxidant", "ωB97M-V": 7.8, "PBE0-D3(BJ)": 3.5, "LC-ωPBE-D3(BJ)": -0.1, "ωB97M-V in C-PCM": 4.3}]}, {"quantity": "the free energy of the whole reaction with the neutral reagent, between separate molecules with no explicit water at 25 °C, in kJ/mol", "methods_and_checks": ["Each cluster is a free molecule, whose name gives the bond that breaks after a dash, or as atoms 1 and 2 of its SMILES, and one step's rate isn't a film's etch rate. The functionals' values are def2-TZVPD single points by PySCF 2.15.1, in SMD water unless another continuum is named, on B3LYP-D4's structures, which a learned potential proposed, and with B3LYP-D4's vibrations. Any CCSD(T) is Psi4 1.11's DLPNO, with MP2's correction to the basis limit and ωB97M-V's solvation. The separate reactants are the cluster alone, and the etchant with its waters, each at 1 mol/L but for water, which is pure.", "Against eight measured equilibria, ωB97M-V's net reactions are 28 kJ/mol (109%) too favourable for the four in which HF replaces a borate's OH, and 6 (47%) off on average for the rest.", {"for": ["HF"], "about": "Against the NBS tables (Wagman et al., J. Phys. Chem. Ref. Data 11, Suppl. 2, 1982), ωB97M-V in SMD hydrates a lone HF 14 kJ/mol (43%) too weakly, and a water 4 kJ/mol (16%) too strongly, which by itself makes the side with HF too high."}], "members": [{"member": "water", "ωB97M-V": 8.7, "PBE0-D3(BJ)": 20.4, "r²SCAN-D4": 7.2, "LC-ωPBE-D3(BJ)": 6.6, "CCSD(T)": 10.6, "ωB97M-V in C-PCM": 7.5}, {"member": "HF", "ωB97M-V": -25.1, "PBE0-D3(BJ)": -12.3, "r²SCAN-D4": -28.3, "LC-ωPBE-D3(BJ)": -28.0, "CCSD(T)": -19.6, "ωB97M-V in C-PCM": -23.0}, {"member": "H₃PO₄", "ωB97M-V": -20.2, "PBE0-D3(BJ)": -11.8, "r²SCAN-D4": -22.8, "LC-ωPBE-D3(BJ)": -25.8, "CCSD(T)": -17.2, "ωB97M-V in C-PCM": -25.6}, {"member": "HCl", "ωB97M-V": -48.9, "PBE0-D3(BJ)": -41.2, "r²SCAN-D4": -49.1, "LC-ωPBE-D3(BJ)": -50.4, "CCSD(T)": -45.5, "ωB97M-V in C-PCM": -46.1}, {"member": "HBr", "ωB97M-V": -54.7, "PBE0-D3(BJ)": -48.6, "r²SCAN-D4": -54.5, "LC-ωPBE-D3(BJ)": -56.5, "CCSD(T)": -51.7, "ωB97M-V in C-PCM": -52.0}, {"member": "H₂O₂, as an oxidant", "note": "The form of [OH2]->[Ga]([Cl])([Cl])[O][SbH2] that is used has OH(Ga) and OH(Ga)(Sb) in place of the named form's O(Ga)(Sb) and OH₂(Ga), since none was found that is clearly lower by ωB97M-V.", "ωB97M-V": -343.7, "PBE0-D3(BJ)": -324.7, "r²SCAN-D4": -336.7, "LC-ωPBE-D3(BJ)": -348.2, "CCSD(T)": -353.5, "ωB97M-V in C-PCM": -326.6}, {"member": "Br₂, as an oxidant", "ωB97M-V": -241.9, "PBE0-D3(BJ)": -235.3, "r²SCAN-D4": -243.0, "LC-ωPBE-D3(BJ)": -247.2, "CCSD(T)": -237.8, "ωB97M-V in C-PCM": -229.4}], "agreement": {"margin": 4.0, "all methods": {"on_each_member's_sign": {"agree": 7, "disagree": 0}, "on_each_pair's_order": {"agree": 20, "disagree": 0, "too_close_to_tell": 1}}, "PBE0-D3(BJ) against ωB97M-V": {"on_each_member's_sign": {"agree": 7, "disagree": 0}, "on_each_pair's_order": {"agree": 20, "disagree": 0, "too_close_to_tell": 1}, "mean_difference": 10.3, "mean_absolute_difference_as_percent_of_the_mean_size": 9.7, "mean_absolute_difference_in_changes_between_members_as_percent_of_their_mean_size": 3.6}, "r²SCAN-D4 against ωB97M-V": {"on_each_member's_sign": {"agree": 7, "disagree": 0}, "on_each_pair's_order": {"agree": 21, "disagree": 0}, "mean_difference": -0.2, "mean_absolute_difference_as_percent_of_the_mean_size": 2.1, "mean_absolute_difference_in_changes_between_members_as_percent_of_their_mean_size": 2.5}, "LC-ωPBE-D3(BJ) against ωB97M-V": {"on_each_member's_sign": {"agree": 7, "disagree": 0}, "on_each_pair's_order": {"agree": 20, "disagree": 0, "too_close_to_tell": 1}, "mean_difference": -3.39, "mean_absolute_difference_as_percent_of_the_mean_size": 3.2, "mean_absolute_difference_in_changes_between_members_as_percent_of_their_mean_size": 1.4}, "CCSD(T) against ωB97M-V": {"on_each_member's_sign": {"agree": 7, "disagree": 0}, "on_each_pair's_order": {"agree": 20, "disagree": 0, "too_close_to_tell": 1}, "mean_difference": 1.59, "mean_absolute_difference_as_percent_of_the_mean_size": 4.1, "mean_absolute_difference_in_changes_between_members_as_percent_of_their_mean_size": 3.3}, "ωB97M-V in C-PCM against ωB97M-V": {"on_each_member's_sign": {"agree": 7, "disagree": 0}, "on_each_pair's_order": {"agree": 20, "disagree": 0, "too_close_to_tell": 1}, "mean_difference": 4.37, "mean_absolute_difference_as_percent_of_the_mean_size": 5.9, "mean_absolute_difference_in_changes_between_members_as_percent_of_their_mean_size": 6.2}}}]}